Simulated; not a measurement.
{"formula": "Sr2MnNpSe5", "space_group": "Cmc2_1", "property": "Mössbauer parameters", "of": {"nucleus": "237Np"}, "method": {"name": "r²SCAN+rVV10", "program": "dft", "known_error": "In our tests its isomer shifts missed 6 measured ones by 6 mm/s on average, of a range of 92."}, "notes": ["The parameters are for atoms at rest. They are calculated with harder PAW data than usual. Velocities are for the γ ray of 59.54 keV. The coupling is eQVzz, for the ground level's tabulated quadrupole moment Q of +3886 mb (Stone, IAEA, INDC(NDS)-0833, 2021).", "The isomer shift is against NpAl₂, from the density at the nucleus by a straight line that is fitted to the measured shifts of 6 sites. So few sites, of which only one is in a metal, make the known error itself unsure. The one of Np(VI) was missed by 16 mm/s when it was left out of the fit. We haven't compared this nucleus's calculated couplings with measured ones.", "Spin–orbit coupling is left out, which can move the gradients at and beside Np. In our tests it moved some heavy elements' by next to nothing, and Bi's in Bi₂Se₃ by over half.", "The gradients are those of the magnetic state, whose order, uneven filling of the orbitals or slight distortion can give a site a gradient or an asymmetry that the structure's symmetry forbids.", "The remaining notes are on the crystal's structure and ground state.", "A partly filled 5f shell has several states in r²SCAN, and a calculation can end in one that is up to 0.1 eV per atom above the lowest, with another gap and another ranking of the magnetic orders.", "The ground state's moments on neptunium are the spins alone, without the orbital moments that spin–orbit coupling brings. The real moments on neptunium, and their order, may be quite different, or they may vanish.", "r²SCAN puts the filled 5f levels of neptunium too high and the empty ones too low, so the real gap may be much wider than r²SCAN's.", "r²SCAN+rVV10 can choose the wrong magnetic order, or give one to a crystal that really has none."], "structure": {"cell": {"a": 4.221, "b": 17.842, "c": 12.903}, "sites": [["Sr", "4a", 0, 0.1072, 0], ["Sr", "4a", 0, 0.1239, 0.3649], ["Mn", "4a", 0, 0.4475, 0.2435], ["Np", "4a", 0, 0.2076, 0.6626], ["Se", "4a", 0, 0.0516, 0.6376], ["Se", "4a", 0, 0.287, 0.014], ["Se", "4a", 0, 0.3093, 0.3128], ["Se", "4a", 0, 0.3625, 0.6793], ["Se", "4a", 0, 0.4962, 0.9153]], "relaxed_in": "r²SCAN+rVV10", "starting_structure": "a calculated one from the Alexandria database"}, "values": {"sites": {"Np": {"isomer_shift_mm_per_s": 2, "quadrupole_coupling_mm_per_s": null}}}, "ground_state": {"method": "r²SCAN+rVV10", "program": "dft", "energy_above_hull_meV_per_atom": 24, "magnetic_order": "ferromagnetic"}, "notes_on_the_results": {"notes": ["At Np the calculation gives a quadrupole coupling eQVzz of +16.86 mm/s, from Vzz = +8.62 at 88° to its shortest bond (to Se) and η = 0.21, with Vzz in 10²¹ V/m².", "No quadrupole coupling is given as a value, since the f shell may be partly filled, and this calculation can't be relied on for which of its orbitals are filled.", "No hyperfine field is given, since at Np it usually comes mostly from the 5f electrons' orbital moment, which needs spin–orbit coupling."]}, "run_times": {"this_property": ["r²SCAN+rVV10 single point with electric field gradients (18 atoms, 96 k-points, spin-polarised, 800 eV cutoff): 19 min on 16 vCPUs (Intel Xeon)."]}}